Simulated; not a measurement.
{"material": "amorphous Ge₁₃Se₄₇Te₃₀S₁₀", "family": "selector and phase-change alloys", "design": {"base": "Se", "second": "Ge", "second_percent": 13, "third": "S", "third_percent": 10, "fourth": "Te", "fourth_percent": 30}, "nominal_atomic_percent": {"Ge": 13.0, "S": 10.0, "Se": 47.0, "Te": 30.0}, "method": "One cell of this glass, which learned potentials quenched from the melt and DFT then relaxed. One cell's values scatter about the glass's. The melts were cooled under a load, which was chosen to bring six trial glasses near their measured densities. So fast a quench leaves more disorder than a real glass has, and the composition may really crystallise or unmix. VASP then calculated the cells in r²SCAN+rVV10 at one k-point, without spin. A cell counts as relaxed if no force is over 0.15 eV/Å. A learned potential proposes how the ions follow a strain or a field, and directions in which it slides are pinned. That can leave one cell's modulus a fifth too high. The moduli are Voigt's averages, an upper bound. Neighbours are counted within 0.4 Å of the sum of their covalent radii but not across four-membered rings, and their means are over the atoms. The mean bond length averages each kind of bond's median. The formation energy is from the elements' crystals and molecules, whose runs had their own cutoff and k-meshes, with no correction. The electrons' responses are plain r²SCAN's. The spectrum is of independent electrons on a finer mesh, with the empty bands raised by HSE06's shift. Tauc's line is fitted where α is 100,000 to 400,000 per cm. The index is at 1550 nm, from that spectrum alone. The index leaves out the defects' absorption, below the Tauc gap or under 0.25 eV in r²SCAN. A nearly gapless cell's index can be a fifth from the others'.", "check_against_measurements": {"summary": "Against measurements on chalcogenide films and glasses, this method's mean error, and its root-mean-square error in a change, were: density 3% low and 4% (32 cases, and 1 with no value); Young's modulus 14% low and 20% (32 cases); index 7% high and 11% (18 cases); dielectric constant κ 4% high and 24% (8 cases, and 2 with no value); Tauc gap 22% low and 29% (27 cases). Over amorphous materials of all sorts, they were 1% high and 2% for 50 bond lengths, and 1% high and 13% for 53 coordination numbers. Between like materials the Tauc gap did no better than predicting no change. There were too few cases to judge dielectric constant κ. No formation energy or thermal conductivity was compared.", "properties": {"density": {"bar": "met", "least_change_taken_as_resolved": "10%"}, "Young's modulus": {"bar": "missed, with an error in a change of 20%, against a bar of 13% and 44% for predicting no change", "least_change_taken_as_resolved": "22%"}, "refractive index": {"bar": "missed, with an error in a change of 11%, against a bar of 3.5% and 22% for predicting no change", "least_change_taken_as_resolved": "13%"}, "mean bond length": {"bar": "missed, with an error in a change of 2.7% among films, against a bar of 2% and 22% for predicting no change", "least_change_taken_as_resolved": "4%"}, "mean coordination number": {"bar": "missed, with an error in a change of 13% (15% among films), against a bar of 10% and 69% for predicting no change", "least_change_taken_as_resolved": "17%"}}, "failed": {"Tauc gap, between like materials": "an error in a change of 29%, against a bar of 9% and 24% for predicting no change"}}, "atoms_in_the_cell": {"Ge": 13, "S": 10, "Se": 47, "Te": 30}, "density_g_per_cm3": 4.667, "youngs_modulus_gpa": 16.519, "mean_coordination": 2.26, "mean_bond_length_angstrom": 2.468, "formation_energy_ev_per_atom": -0.028, "refractive_index": 3.327, "tauc_gap_ev": 0.888, "bulk_modulus_gpa": 13.645, "shear_modulus_gpa": 6.362, "hse06_gap_between_levels_at_gamma_ev": 0.351, "failures": ["It gave no response to a field. Its gap in r²SCAN is under 0.25 eV, which is too narrow for a finite field."], "structure_from_the_learned_potential": {"cubic_cell_side_angstrom": 14.555, "positions_angstrom": {"Ge": [[10.238, 8.811, 8.967], [1.467, 3.642, 3.165], [10.646, 6.671, 2.994], [3.859, 5.707, 4.929], [3.997, 13.684, 13.364], [13.589, 2.225, 0.753], [11.062, 0.73, 0.182], [0.061, 9.521, 1.718], [1.0, 4.58, 11.012], [3.12, 7.196, 11.866], [13.718, 5.851, 1.449], [6.514, 12.829, 11.035], [2.106, 12.401, 1.427]], "S": [[7.534, 10.896, 11.496], [5.242, 12.586, 0.263], [7.318, 0.922, 1.846], [11.908, 1.593, 2.093], [9.669, 2.154, 13.748], [11.415, 10.638, 8.416], [4.319, 12.647, 11.388], [1.671, 5.761, 12.79], [12.561, 5.595, 3.336], [14.193, 8.915, 3.874]], "Se": [[0.985, 0.928, 7.422], [13.149, 4.331, 14.273], [9.542, 6.011, 1.01], [13.667, 7.907, 0.215], [4.703, 7.697, 13.543], [8.147, 10.149, 0.416], [11.054, 3.443, 6.04], [4.168, 1.515, 13.108], [6.064, 4.266, 7.738], [1.487, 9.095, 5.024], [2.511, 9.419, 11.366], [13.154, 0.658, 13.58], [5.973, 6.281, 2.07], [8.964, 5.238, 9.459], [13.999, 12.859, 8.649], [1.414, 5.754, 2.083], [12.66, 14.279, 10.014], [9.348, 3.805, 1.924], [3.066, 4.171, 9.847], [9.316, 6.24, 4.895], [6.962, 4.478, 13.75], [3.747, 3.563, 3.855], [1.248, 1.883, 1.559], [0.047, 12.829, 2.597], [13.396, 10.729, 12.165], [6.415, 1.484, 3.759], [7.553, 14.403, 12.446], [8.032, 9.143, 8.032], [3.664, 6.43, 9.652], [0.964, 8.947, 9.618], [5.98, 5.935, 6.057], [6.733, 13.3, 8.722], [0.647, 2.257, 11.449], [6.537, 5.503, 9.68], [13.346, 11.463, 1.164], [2.702, 14.537, 4.828], [11.771, 1.436, 7.015], [1.709, 13.288, 13.797], [11.175, 6.877, 7.938], [14.515, 3.339, 4.969], [2.336, 10.005, 1.317], [13.722, 5.355, 9.877], [4.217, 7.346, 3.217], [8.493, 10.473, 4.46], [2.044, 6.268, 6.261], [11.002, 9.028, 2.865], [6.925, 11.998, 5.321]], "Te": [[9.967, 12.949, 0.391], [13.493, 7.693, 7.268], [10.928, 2.072, 11.502], [12.274, 10.089, 6.179], [7.8, 4.286, 3.932], [11.112, 12.642, 4.814], [13.454, 8.391, 11.008], [8.835, 2.118, 5.332], [7.127, 9.368, 2.566], [6.483, 9.303, 10.018], [12.978, 0.002, 5.214], [1.548, 3.722, 6.96], [1.656, 11.783, 5.416], [5.39, 9.987, 5.878], [9.081, 1.945, 9.417], [1.539, 12.669, 9.966], [10.168, 8.649, 11.629], [8.903, 13.785, 2.794], [2.951, 0.445, 8.799], [13.389, 2.248, 9.568], [4.679, 0.191, 6.295], [10.53, 9.05, 0.343], [9.893, 5.705, 11.763], [11.062, 11.596, 11.646], [6.141, 1.682, 11.421], [3.444, 11.122, 7.424], [5.025, 4.22, 0.753], [4.244, 13.508, 2.384], [6.964, 6.86, 12.646], [9.232, 13.757, 8.799]]}}, "structure_relaxed_by_dft": {"cubic_cell_side_angstrom": 14.632, "positions_angstrom": {"Ge": [[10.369, 8.88, 8.879], [1.369, 3.731, 3.323], [10.617, 6.622, 2.956], [3.801, 5.979, 4.913], [4.051, 13.724, 13.384], [13.603, 2.12, 0.871], [11.053, 0.629, 0.295], [14.407, 9.448, 1.544], [0.994, 4.687, 11.199], [3.192, 7.26, 12.036], [13.672, 5.766, 1.484], [6.606, 12.799, 11.038], [1.944, 12.16, 1.142]], "S": [[7.535, 10.824, 11.56], [5.247, 12.528, 0.215], [6.793, 0.547, 2.424], [11.861, 1.587, 2.18], [9.748, 2.114, 13.817], [11.642, 10.707, 8.511], [4.383, 12.739, 11.371], [1.684, 5.905, 12.971], [12.501, 5.515, 3.377], [14.3, 8.949, 3.775]], "Se": [[1.393, 1.14, 7.511], [13.247, 4.211, 14.385], [9.447, 5.923, 1.015], [13.481, 7.722, 0.143], [4.859, 7.814, 13.649], [8.103, 10.112, 0.408], [11.038, 3.546, 6.172], [4.375, 1.445, 13.321], [5.91, 4.361, 7.667], [1.649, 9.3, 4.646], [2.606, 9.487, 11.461], [13.193, 0.45, 13.848], [6.061, 6.392, 2.194], [9.073, 5.125, 9.228], [14.099, 13.087, 8.447], [1.3, 5.766, 2.118], [12.854, 14.397, 9.979], [9.29, 3.761, 1.996], [3.1, 4.189, 10.117], [9.298, 6.244, 4.929], [6.865, 4.433, 13.79], [3.684, 3.783, 3.927], [1.115, 1.818, 1.878], [14.611, 12.706, 2.408], [13.505, 10.844, 12.024], [6.044, 1.519, 4.193], [7.674, 14.294, 12.524], [8.174, 9.316, 7.991], [3.806, 6.422, 9.883], [1.108, 9.038, 9.689], [5.951, 6.084, 6.026], [6.921, 13.201, 8.72], [0.482, 2.451, 11.788], [6.644, 5.492, 9.577], [13.105, 11.404, 1.139], [2.418, 0.242, 5.37], [11.923, 1.557, 7.105], [1.735, 13.403, 13.748], [11.317, 6.971, 7.778], [0.021, 3.595, 5.28], [1.974, 9.794, 0.76], [13.876, 5.563, 9.974], [4.217, 7.544, 3.139], [8.682, 10.65, 4.324], [2.078, 6.596, 6.371], [11.022, 8.964, 2.807], [7.109, 12.286, 4.983]], "Te": [[9.711, 13.117, 0.866], [13.623, 7.87, 7.188], [10.919, 2.144, 11.626], [12.556, 10.291, 6.271], [7.761, 4.364, 3.988], [11.502, 12.98, 4.743], [13.661, 8.344, 11.046], [8.787, 2.323, 5.684], [7.219, 9.375, 2.624], [6.649, 9.228, 10.017], [13.22, 0.406, 5.19], [1.736, 4.097, 7.139], [1.745, 11.948, 5.074], [5.652, 10.247, 5.829], [9.164, 1.766, 9.512], [1.517, 12.528, 9.762], [10.359, 8.488, 11.515], [9.157, 14.288, 3.317], [2.948, 0.34, 9.296], [13.614, 2.291, 9.625], [4.865, 14.569, 5.974], [10.488, 9.003, 0.293], [10.046, 5.588, 11.506], [11.21, 11.681, 11.628], [6.318, 1.59, 11.596], [3.531, 11.314, 7.152], [5.027, 4.373, 0.852], [4.107, 12.894, 2.344], [6.956, 6.794, 12.625], [9.42, 13.661, 8.918]]}}, "run_times": ["melt and quench on a learned NEP in LAMMPS, and an anneal on PET-MAD-S 1.6, 6 runs (100 atoms): 825 to 978 s each on 4 vCPUs (AMD EPYC).", "r²SCAN+rVV10 relaxation in VASP, 6 runs (100 atoms): 417 to 3,785 s each on 16 vCPUs (AMD EPYC, Intel Xeon).", "r²SCAN response to a field in VASP, with no result, 2 runs: 135 to 139 s each on 16 vCPUs (AMD EPYC).", "r²SCAN+rVV10 elastic constants in VASP, 6 runs (100 atoms): 1,241 to 1,828 s each on 16 vCPUs (AMD EPYC).", "HSE06 levels in VASP, 4 runs (100 atoms): 215 to 336 s each on 16 vCPUs (AMD EPYC, Intel Xeon).", "r²SCAN optical spectrum in VASP, 4 runs (100 atoms): 770 to 1,107 s each on 16 vCPUs (AMD EPYC).", "r²SCAN response to a field in VASP, 2 runs (100 atoms): 3,436 to 5,288 s each on 16 vCPUs (AMD EPYC).", "r²SCAN+rVV10 force constants in VASP, 2 runs (100 atoms): 890 to 982 s each on 16 vCPUs (AMD EPYC)."]}